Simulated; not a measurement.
{"formula": "Gd2Cu(SO4)2(TeO3)2", "space_group": "P-1", "property": "surface energy and band edges", "of": {"face": "(0 1 0)", "termination": "O, with O at 0.16 Å and GdSO2Te at 1.26 Å beneath it as cut"}, "method": {"name": "r²SCAN on a slab, with HSE06 for the band edges that are marked so", "program": "dft", "known_error": "Magnets with a gap are untested, and on ten faces of other crystals ionisation energies were on average 0.8 eV too low in r²SCAN and 0.4 eV off in HSE06, and up to 1.7 and 1.1 too low."}, "notes": ["The slab was started in the crystal's magnetic order, and no other was tried at the face.", "The moments are sizes, for each element's outermost atoms, however deep those lie. Each is within a sphere whose radius is about 0.4 of its atom's shortest bond, so a change in that bond at the face changes the value by that alone.", "The cut breaks 4.9 Gd–O (2.35 Å) bonds per nm², for the two new faces together.", "The slab's atoms weren't shaken in DFT, so any distortion that orders the orbitals at the face may have been missed. In our tests with a U on six faces whose ions have a choice of orbitals, shaking lowered two surface energies, by 12 and 23%.", "The slab is bare and stoichiometric. A learned potential (PET-OMat, with Tb for Gd) chose its cut and starting positions, from which r²SCAN relaxed it, with its middle held. A reconstruction may have been missed.", "The values leave out spin–orbit coupling.", "The remaining notes are on the crystal's structure and ground state.", "r²SCAN can choose the wrong magnetic order, or give one to a crystal that really has none."], "caution": "The crystal's structure or ground state is in some doubt; see the notes after the results.", "values": {"surface_energy_J_per_m2": 0.36, "ionisation_energy_eV": 6.83, "electron_affinity_eV": 5.11, "ionisation_energy_hse06_eV": 8.3, "electron_affinity_hse06_eV": 3.94, "gap_at_face_eV": 1.72, "tensile_surface_stress_averaged_over_directions_N_per_m": 0.0, "outer_atoms_move_out_from_slab_middle_A": {"O": -0.17}, "moment_within_spheres_of_topmost_atoms_μB": {"Gd": 6.86, "Cu": 0.69}, "their_moment_within_spheres_in_the_crystal_μB": {"Gd": 6.87, "Cu": 0.69}}, "structure": {"cell": {"a": 5.19, "b": 7.913, "c": 8.203, "alpha": 62.19, "beta": 74.17, "gamma": 85.37}, "sites": [["Gd", "2i", 0.0676, 0.25, 0.5203], ["Cu", "1a", 0, 0, 0], ["Te", "2i", 0.4923, 0.7298, 0.1504], ["S", "2i", 0.256, 0.7452, 0.753], ["O", "2i", 0.1387, 0.7444, 0.9365], ["O", "2i", 0.1493, 0.5835, 0.7422], ["O", "2i", 0.1791, 0.9191, 0.595], ["O", "2i", 0.2539, 0.9281, 0.1534], ["O", "2i", 0.2584, 0.5613, 0.3861], ["O", "2i", 0.2703, 0.1858, 0.7606], ["O", "2i", 0.4499, 0.2605, 0.2822]], "relaxed_in": "r²SCAN", "starting_structure": "a measured one from the Crystallography Open Database", "slab": {"atoms": 126, "thickness_A": 21.0, "surface_cell": {"a": 8.2, "b": 10.38, "gamma": 74.2}}}, "ground_state": {"method": "r²SCAN", "program": "dft", "energy_above_hull_meV_per_atom": 0, "magnetic_order": "antiferromagnetic"}, "notes_on_the_results": {"notes": ["The remaining notes are on the crystal's structure and ground state.", "Without a U, the gap in r²SCAN of a compound with moments on an open d shell can be several times too narrow."]}, "run_times": {"this_property": ["The learned potential PET-OMat, first guess at the structure, which DFT may not use (42 atoms): 14 s on 4 vCPUs (Intel Xeon).", "The learned potential PET-OMat, screening and relaxations of candidate slabs, 4 runs: from 2.6 min (at most 96 atoms, 1 face) to 15 min (at most 200 atoms, 9 faces) on 16 vCPUs (AMD EPYC), summing to 31 min.", "r²SCAN relaxation in a fixed cell, 8 runs (spin-polarised, cell with vacuum): from 2.3 min (84 atoms, 4 k-points, 7 steps) to 21 min (126 atoms, 9 k-points, 8 steps) on 16 vCPUs (Intel Xeon), summing to 51 min.", "r²SCAN single point, 16 runs (spin-polarised): from 25 s (42 atoms, 36 k-points) to 11 min (126 atoms, 12 k-points, cell with vacuum) on 16 vCPUs, summing to 45 min.", "r²SCAN single point with band energies, 5 runs (spin-polarised): from 26 s (42 atoms, 18 k-points, bands at 1 k-point) to 19 min (126 atoms, 12 k-points, bands at 14 k-points, cell with vacuum) on 16 vCPUs (Intel Xeon), summing to 46 min.", "HSE06 single point with band energies (42 atoms, 18 k-points, bands at 6 k-points, spin-polarised): 1.7 min on 32 vCPUs (Intel Xeon).", "HSE06 single point, 4 runs (84 atoms, 4 k-points, spin-polarised, cell with vacuum): 7.1 to 11 min each on 16 vCPUs (Intel Xeon), summing to 36 min.", "Together these used 56 vCPU-hours.", "These runs were for 4 cuts of its faces together."]}}